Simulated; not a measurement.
{"material": "amorphous SiO₂/largely crystalline HfO₂ with an oxide layer of 50% La and 50% Ra", "family": "dipole layers between amorphous silica and largely crystalline hafnia", "design": {"dopant": "La", "codopant": "Ra", "share": 50}, "added_cations_1e14_per_cm2": {"La": 3.63, "Ra": 3.63}, "method": "Learned potentials made this structure. NEP89 quenched the two films, and PET-MAD relaxed them, and then, with every mass set to 25 u, melted the middle of the stack at 5000 K, held it at 3200 K for 4.5 ps, cooled it to 1400 K in 9 ps and then to 100 K, and relaxed it. r²SCAN at 500 eV (PAW, Γ point, dipole correction) then relaxed it for up to 12 steps, towards 0.12 eV/Å. Atoms tagged 0 stayed where the potentials put them, and those tagged 2 moved as one body. The undoped stacks' and crystalline oxides' values were calculated beforehand in the DFT code, with the same PAW files. A threshold shift is the vacuum step of a blank, which is the same stack with a layer of HfO₂, less this stack's.", "check_against_measurements": "This method missed its check: for six elements, differences between mean shifts were 0.32 V off, where 0.25 was allowed and predicting no change gives 0.44. That supports a large change's direction, and not its size. The other quantities are unchecked. No measured shift was compared for Ra.", "limits": "There is no silicon channel, gate metal or fixed charge, and the layer was put at the interface by hand. The potentials have no explicit long-range electrostatics. PET-MAD's energies favour large dipoles more than r²SCAN's do, so it probably exaggerates differences between layers. The slab's free faces can set its gap. The melt's height is fixed by an assumed volume for each oxide, which the added thickness mostly repeats.", "note": "This is one small glass. Its step scatters from glass to glass by 0.6 to 1.2 V, depending on the layer, so only the mean of many is a prediction. A state's shares are as the DFT code divides it among the atoms, and another division would give other shares.", "zero_of_the_shifts": "The blank only adds HfO₂ to HfO₂, which should shift nothing, yet its vacuum step lies 0.26 ± 0.05 V from that of the stack with no layer, for an unknown cause. So the zero of these shifts is unsure by about that much, and those from the blank were mostly more negative than the measured ones.", "threshold_shift_of_all_cells_V": {"mean": -1.103, "standard_error": 0.084, "cells": 127, "mean_from_the_stack_with_no_layer": -0.842}, "r2SCAN": {"vacuum_step_hafnia_less_silica_eV": -0.398, "slab_gap_eV": 4.107, "highest_filled_state_shares": {"O": 0.87, "Si": 0.0, "Hf": 0.02, "Ra": 0.03, "La": 0.08}, "lowest_empty_state_shares": {"O": 0.44, "Si": 0.0, "Hf": 0.52, "Ra": 0.03, "La": 0.0}, "threshold_shift_V": -0.376, "largest_force_left_eV_per_angstrom": 0.067, "dopants": {"La": {"effective_coordination_number": 4.85, "oxygen_bond_angstrom": 2.408, "share_of_its_oxygens_on_Si": 0.29, "share_of_its_oxygens_on_Hf": 0.65}, "Ra": {"effective_coordination_number": 6.49, "oxygen_bond_angstrom": 2.855, "share_of_its_oxygens_on_Si": 0.14, "share_of_its_oxygens_on_Hf": 0.82}}, "Si_O_Si_bridges": 45, "oxygens_on_one_Si": 6, "O_O_bonds": 0}, "structure_from_the_learned_potentials": {"cell_angstrom": [10.5, 10.5, 30.0], "elements": "O O O O O O Si O O O O Si O Si O O O O O O Si Si O O O Si O O Si Si O O Si O O O Si Si O O O Si O Si O Si O O O O O Si Si Si O O Si Si O Si O Si O Si O O O Si O O O Si O O O Hf O O O Hf Hf Hf O O O Hf Hf O O O O O O O O O O O Hf O O Hf O Hf O Hf O O Hf Hf O O Hf O O Hf Hf Hf O O O O O Hf Hf Hf O O O O O O Hf O O O Hf Hf O O Hf Hf O O Ra La La O O O La La O O Ra O Ra O O Ra O O", "tags": "100011010110110101000100011010111101001101001011100110001101101100100010121122221211212212122221111112212112212121122112222121111212211211122212111111111111111111", "positions_angstrom": [[0.306, 4.999, 13.056], [0.661, 9.747, 8.281], [6.392, 0.08, 6.016], [7.056, 6.276, 7.906], [9.336, 1.077, 11.913], [6.693, 4.563, 10.004], [3.548, 4.322, 8.528], [2.588, 4.477, 11.925], [1.014, 5.761, 5.658], [1.982, 8.902, 10.458], [6.242, 9.704, 13.313], [2.032, 4.522, 5.957], [3.244, 7.053, 11.747], [6.109, 9.171, 9.921], [0.21, 8.219, 6.163], [8.891, 2.05, 9.58], [8.786, 9.761, 7.006], [3.668, 5.408, 9.704], [6.623, 9.384, 8.431], [3.448, 2.837, 9.175], [7.683, 5.137, 8.837], [5.283, 0.029, 12.29], [4.848, 4.446, 7.559], [6.923, 8.059, 6.081], [3.56, 4.6, 5.305], [10.212, 6.461, 9.685], [5.134, 5.274, 11.941], [0.083, 6.417, 8.07], [1.584, 10.171, 9.518], [8.781, 2.547, 8.03], [5.904, 0.046, 10.787], [3.863, 9.631, 12.18], [3.449, 8.504, 11.045], [4.656, 8.418, 9.968], [0.452, 0.403, 5.903], [0.294, 3.204, 11.114], [10.4, 6.648, 6.46], [6.131, 1.59, 6.584], [0.887, 5.694, 10.478], [8.52, 8.383, 13.05], [1.228, 3.154, 5.508], [0.969, 4.569, 11.645], [7.602, 1.926, 7.143], [0.953, 1.858, 6.469], [9.742, 7.665, 10.762], [5.069, 4.354, 5.952], [8.857, 5.648, 9.79], [4.893, 1.409, 12.978], [7.059, 3.68, 12.649], [2.431, 1.623, 7.079], [10.278, 2.245, 7.523], [9.901, 0.705, 13.395], [10.063, 1.82, 10.686], [3.51, 1.493, 8.271], [5.62, 2.829, 5.632], [5.017, 1.381, 7.737], [7.651, 9.365, 14.061], [6.702, 4.868, 11.65], [8.871, 6.285, 5.973], [3.687, 5.525, 11.316], [0.802, 0.853, 10.268], [7.275, 6.494, 6.314], [7.67, 6.149, 12.021], [8.31, 7.582, 11.617], [2.263, 4.556, 7.569], [8.531, 4.134, 7.899], [7.194, 8.303, 10.714], [10.399, 9.663, 6.836], [6.222, 5.468, 5.56], [3.064, 0.186, 9.08], [0.595, 10.143, 13.483], [7.186, 9.444, 6.895], [3.171, 2.651, 17.849], [4.052, 10.221, 24.682], [4.902, 4.085, 16.102], [9.267, 2.05, 20.349], [9.289, 2.574, 22.681], [7.549, 7.78, 24.637], [7.555, 10.223, 24.685], [5.8, 3.822, 24.265], [6.186, 4.328, 20.585], [7.551, 1.163, 23.16], [0.67, 9.14, 20.922], [9.619, 2.794, 18.554], [4.05, 2.528, 24.632], [0.357, 3.935, 14.768], [4.055, 6.408, 23.159], [9.302, 0.044, 22.871], [5.502, 2.582, 19.799], [4.049, 4.971, 24.69], [7.529, 1.214, 21.085], [2.295, 2.568, 22.68], [0.555, 4.968, 24.695], [9.297, 7.822, 22.679], [5.804, 0.045, 22.868], [9.468, 5.539, 18.383], [9.179, 7.724, 19.612], [7.345, 5.732, 16.514], [8.297, 4.081, 17.494], [7.002, 9.232, 20.579], [3.516, 5.454, 18.027], [5.804, 9.073, 24.257], [5.798, 2.571, 22.677], [2.429, 10.032, 20.642], [7.55, 4.972, 24.694], [5.406, 5.947, 17.174], [9.188, 3.788, 15.751], [0.545, 2.526, 24.635], [9.299, 3.822, 24.269], [5.724, 0.437, 20.391], [5.803, 5.292, 22.875], [7.323, 6.32, 21.04], [7.552, 6.411, 23.165], [4.625, 5.888, 20.795], [3.853, 1.036, 21.065], [2.306, 9.07, 24.258], [0.556, 6.405, 23.162], [9.216, 5.771, 20.323], [2.229, 9.99, 18.736], [2.311, 7.817, 22.673], [7.544, 2.529, 24.638], [4.059, 7.778, 24.63], [9.303, 5.295, 22.882], [5.206, 2.175, 17.649], [4.052, 1.159, 23.157], [9.187, 9.291, 20.765], [8.52, 0.271, 14.214], [5.911, 7.58, 18.375], [4.443, 7.192, 15.996], [0.56, 7.776, 24.629], [1.353, 5.279, 15.935], [2.303, 5.29, 22.872], [9.303, 9.074, 24.262], [6.425, 4.762, 18.697], [5.474, 0.32, 18.427], [0.553, 10.217, 24.688], [5.71, 7.649, 20.389], [2.968, 4.16, 16.577], [0.54, 5.912, 20.986], [2.3, 0.042, 22.869], [0.551, 1.158, 23.162], [2.301, 3.821, 24.265], [7.288, 8.874, 15.533], [5.804, 7.82, 22.673], [2.45, 3.613, 20.312], [4.848, 9.372, 16.462], [6.491, 2.628, 14.567], [8.209, 3.929, 20.562], [9.276, 0.193, 19.397], [0.026, 8.353, 16.694], [2.694, 0.988, 14.032], [8.464, 7.65, 17.277], [2.809, 9.799, 15.409], [4.257, 9.048, 20.518], [1.345, 7.769, 14.425], [4.944, 1.253, 15.852], [1.634, 7.296, 18.629], [0.012, 2.045, 14.039], [2.092, 2.897, 15.208], [0.399, 0.576, 17.289], [0.603, 1.469, 21.008], [7.052, 2.565, 16.979]]}, "structure_after_r2SCAN": {"cell_angstrom": [10.5, 10.5, 30.0], "elements": "O O O O O O Si O O O O Si O Si O O O O O O Si Si O O O Si O O Si Si O O Si O O O Si Si O O O Si O Si O Si O O O O O Si Si Si O O Si Si O Si O Si O Si O O O Si O O O Si O O O Hf O O O Hf Hf Hf O O O Hf Hf O O O O O O O O O O O Hf O O Hf O Hf O Hf O O Hf Hf O O Hf O O Hf Hf Hf O O O O O Hf Hf Hf O O O O O O Hf O O O Hf Hf O O Hf Hf O O Ra La La O O O La La O O Ra O Ra O O Ra O O", "tags": "100011010110110101000100011010111101001101001011100110001101101100100010121122221211212212122221111112212112212121122112222121111212211211122212111111111111111111", "positions_angstrom": [[0.333, 4.952, 13.017], [0.661, 9.747, 8.281], [6.392, 0.08, 6.016], [7.056, 6.276, 7.906], [9.281, 0.98, 11.822], [6.669, 4.56, 9.963], [3.548, 4.322, 8.528], [2.592, 4.407, 11.863], [1.014, 5.761, 5.658], [1.999, 8.862, 10.415], [6.297, 9.845, 13.196], [2.032, 4.522, 5.957], [3.229, 7.008, 11.743], [6.087, 9.146, 9.905], [0.21, 8.219, 6.163], [8.87, 2.019, 9.554], [8.786, 9.761, 7.006], [3.676, 5.417, 9.687], [6.623, 9.384, 8.431], [3.448, 2.837, 9.175], [7.683, 5.137, 8.837], [5.251, 0.062, 12.196], [4.848, 4.446, 7.559], [6.923, 8.059, 6.081], [3.56, 4.6, 5.305], [10.21, 6.443, 9.685], [5.132, 5.234, 11.931], [0.083, 6.417, 8.07], [1.59, 10.156, 9.521], [8.781, 2.547, 8.03], [5.845, 0.052, 10.684], [3.883, 9.58, 12.139], [3.453, 8.449, 11.025], [4.658, 8.347, 9.943], [0.452, 0.403, 5.903], [0.262, 3.181, 11.052], [10.4, 6.648, 6.46], [6.131, 1.59, 6.584], [0.893, 5.664, 10.446], [8.48, 8.347, 13.016], [1.228, 3.154, 5.508], [0.968, 4.525, 11.602], [7.602, 1.926, 7.143], [0.953, 1.858, 6.469], [9.72, 7.649, 10.726], [5.069, 4.354, 5.952], [8.868, 5.609, 9.787], [4.792, 1.445, 12.817], [7.098, 3.612, 12.536], [2.431, 1.623, 7.079], [10.278, 2.245, 7.523], [9.917, 0.61, 13.283], [10.039, 1.783, 10.658], [3.51, 1.493, 8.271], [5.62, 2.829, 5.632], [5.017, 1.381, 7.737], [7.628, 9.361, 14.002], [6.698, 4.832, 11.615], [8.871, 6.285, 5.973], [3.687, 5.485, 11.307], [0.811, 0.848, 10.25], [7.275, 6.494, 6.314], [7.644, 6.128, 11.972], [8.287, 7.562, 11.592], [2.263, 4.556, 7.569], [8.531, 4.134, 7.899], [7.192, 8.302, 10.681], [10.399, 9.663, 6.836], [6.222, 5.468, 5.56], [3.064, 0.186, 9.08], [0.615, 10.058, 13.292], [7.186, 9.444, 6.895], [3.236, 2.535, 17.758], [4.182, 10.051, 24.448], [4.876, 4.008, 15.859], [9.403, 1.883, 20.054], [9.419, 2.405, 22.446], [7.679, 7.611, 24.402], [7.684, 10.054, 24.45], [5.93, 3.652, 24.03], [6.299, 4.175, 20.389], [7.681, 0.994, 22.925], [0.819, 9.007, 20.636], [9.686, 2.677, 18.28], [4.18, 2.358, 24.397], [0.323, 3.824, 14.699], [4.185, 6.238, 22.924], [9.432, -0.126, 22.636], [5.636, 2.428, 19.624], [4.179, 4.802, 24.456], [7.681, 1.042, 20.855], [2.425, 2.398, 22.445], [0.685, 4.798, 24.46], [9.427, 7.652, 22.444], [5.934, -0.125, 22.633], [9.488, 5.436, 18.151], [9.28, 7.588, 19.422], [7.325, 5.644, 16.33], [8.279, 3.995, 17.328], [7.128, 9.061, 20.352], [3.546, 5.3, 17.885], [5.934, 8.904, 24.022], [5.928, 2.402, 22.442], [2.583, 9.89, 20.345], [7.68, 4.803, 24.46], [5.382, 5.856, 16.967], [9.098, 3.708, 15.542], [0.675, 2.356, 24.4], [9.429, 3.653, 24.034], [5.862, 0.268, 20.213], [5.933, 5.123, 22.64], [7.427, 6.162, 20.818], [7.682, 6.242, 22.93], [4.717, 5.75, 20.652], [3.98, 0.882, 20.838], [2.435, 8.9, 24.023], [0.686, 6.236, 22.927], [9.311, 5.641, 20.096], [2.526, 9.743, 18.43], [2.441, 7.647, 22.438], [7.674, 2.36, 24.403], [4.189, 7.609, 24.396], [9.433, 5.126, 22.648], [5.226, 2.023, 17.539], [4.181, 0.989, 22.922], [9.333, 9.171, 20.536], [8.587, 0.198, 14.183], [5.917, 7.459, 18.175], [4.326, 7.098, 15.864], [0.69, 7.606, 24.394], [1.368, 5.153, 15.826], [2.433, 5.12, 22.637], [9.432, 8.905, 24.028], [6.44, 4.653, 18.506], [5.582, 0.178, 18.265], [0.683, 10.047, 24.453], [5.808, 7.498, 20.188], [2.987, 4.014, 16.452], [0.645, 5.729, 20.74], [2.43, -0.128, 22.634], [0.681, 0.988, 22.927], [2.431, 3.652, 24.03], [7.165, 8.838, 15.429], [5.934, 7.651, 22.438], [2.57, 3.634, 20.155], [4.681, 9.28, 16.442], [6.471, 2.539, 14.463], [8.309, 3.776, 20.294], [9.388, 0.036, 19.135], [-0.067, 8.26, 16.457], [2.637, 0.912, 13.915], [8.434, 7.6, 17.103], [2.724, 9.751, 15.285], [4.393, 8.902, 20.363], [1.384, 7.637, 14.301], [4.915, 1.136, 15.726], [1.548, 7.115, 18.297], [0.039, 1.982, 13.839], [1.958, 2.683, 15.264], [0.584, 0.427, 17.015], [0.72, 1.313, 20.753], [7.022, 2.491, 16.81]]}, "run_times": ["melt and quench of 2 cells with the learned potential PET-MAD, 64 runs (162 atoms): 2,928 to 5,736 s each on 4 vCPUs (AMD EPYC, Intel Xeon).", "r²SCAN relaxation, 128 runs (162 atoms): 255 to 2,929 s each on 16 vCPUs (AMD EPYC, Intel Xeon).", "HSE06 single point, 4 runs (162 atoms): 498 to 577 s each on 16 vCPUs (AMD EPYC)."]}